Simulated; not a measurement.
{"material": "amorphous SiO₂/largely crystalline HfO₂ with an oxide layer of 75% Sc and 25% Ba", "family": "dipole layers between amorphous silica and largely crystalline hafnia", "design": {"dopant": "Ba", "codopant": "Sc", "share": 75}, "added_cations_1e14_per_cm2": {"Ba": 1.81, "Sc": 5.44}, "method": "Learned potentials made this structure. NEP89 quenched the two films, and PET-MAD relaxed them, and then, with every mass set to 25 u, melted the middle of the stack at 5000 K, held it at 3200 K for 4.5 ps, cooled it to 1400 K in 9 ps and then to 100 K, and relaxed it. r²SCAN at 500 eV (PAW, Γ point, dipole correction) then relaxed it for up to 12 steps, towards 0.12 eV/Å. Atoms tagged 0 stayed where the potentials put them, and those tagged 2 moved as one body. The undoped stacks' and crystalline oxides' values were calculated beforehand in the DFT code, with the same PAW files. A threshold shift is the vacuum step of a blank, which is the same stack with a layer of HfO₂, less this stack's.", "check_against_measurements": "This method missed its check: for six elements, differences between mean shifts were 0.32 V off, where 0.25 was allowed and predicting no change gives 0.44. That supports a large change's direction, and not its size. The other quantities are unchecked. No measured shift was compared for Ba. Measured with Sc alone, in other stacks: −0.05 V for a whole film of its oxide, with fixed charge taken out (Adachi et al., ECS Transactions 11(4), 157, 2007).", "limits": "There is no silicon channel, gate metal or fixed charge, and the layer was put at the interface by hand. The potentials have no explicit long-range electrostatics. PET-MAD's energies favour large dipoles more than r²SCAN's do, so it probably exaggerates differences between layers. The slab's free faces can set its gap. The melt's height is fixed by an assumed volume for each oxide, which the added thickness mostly repeats.", "note": "This is one small glass. Its step scatters from glass to glass by 0.6 to 1.2 V, depending on the layer, so only the mean of many is a prediction. A state's shares are as the DFT code divides it among the atoms, and another division would give other shares.", "zero_of_the_shifts": "The blank only adds HfO₂ to HfO₂, which should shift nothing, yet its vacuum step lies 0.26 ± 0.05 V from that of the stack with no layer, for an unknown cause. So the zero of these shifts is unsure by about that much, and those from the blank were mostly more negative than the measured ones.", "threshold_shift_of_all_cells_V": {"mean": -0.555, "standard_error": 0.081, "cells": 128, "mean_from_the_stack_with_no_layer": -0.291}, "r2SCAN": {"vacuum_step_hafnia_less_silica_eV": -0.248, "slab_gap_eV": 4.276, "highest_filled_state_shares": {"O": 0.95, "Si": 0.0, "Hf": 0.04, "Sc": 0.0, "Ba": 0.0}, "lowest_empty_state_shares": {"O": 0.39, "Si": 0.01, "Hf": 0.54, "Sc": 0.06, "Ba": 0.0}, "threshold_shift_V": -1.276, "largest_force_left_eV_per_angstrom": 0.115, "dopants": {"Ba": {"effective_coordination_number": 6.87, "oxygen_bond_angstrom": 2.758, "share_of_its_oxygens_on_Si": 0.93, "share_of_its_oxygens_on_Hf": 0.33}, "Sc": {"effective_coordination_number": 4.78, "oxygen_bond_angstrom": 2.058, "share_of_its_oxygens_on_Si": 0.75, "share_of_its_oxygens_on_Hf": 0.29}}, "Si_O_Si_bridges": 37, "oxygens_on_one_Si": 22, "O_O_bonds": 0}, "structure_from_the_learned_potentials": {"cell_angstrom": [10.5, 10.5, 29.0], "elements": "O Si Si O O O Si O O O O Si O Si Si O Si Si O O O Si Si O O O O O O O O O Si O O O Si Si O O O Si O O O O Si O Si O Si O O O O Si O O Si Si O O Si Si O O Si O Si O O O Hf O O Hf O O Hf O O O Hf Hf Hf O O Hf O O Hf O O Hf O O O Hf O O O O O O Hf Hf O O O O O O O O O O O Hf Hf O O O O O O Hf Hf O O Hf O O Hf Hf Hf O O O O Hf O Hf Hf Hf Sc O O O O O Ba Sc Sc O O O O Sc Sc Ba O Sc O", "tags": "1101111001111010111110111011011110010100000000110000011001111100100100001221221122211221221112221111111221112112122212211121221222112222211112211111111111111111111", "positions_angstrom": [[1.717, 2.86, 9.787], [1.604, 8.138, 9.498], [0.545, 3.571, 8.907], [1.862, 1.98, 12.185], [10.358, 4.577, 10.005], [6.502, 4.507, 15.114], [4.612, 9.592, 11.862], [4.433, 6.752, 5.32], [5.133, 9.379, 5.816], [7.408, 9.433, 9.763], [4.842, 5.565, 9.554], [9.98, 6.039, 10.534], [5.762, 9.53, 13.083], [8.955, 9.348, 6.956], [5.61, 8.969, 14.651], [5.259, 4.156, 5.376], [9.811, 6.916, 13.568], [9.798, 9.504, 14.466], [9.899, 8.74, 15.873], [5.16, 0.124, 10.675], [5.247, 5.278, 12.171], [8.358, 6.497, 8.21], [2.295, 4.685, 16.32], [6.418, 3.046, 12.754], [2.309, 4.66, 11.863], [4.256, 7.725, 7.757], [8.57, 6.443, 9.815], [9.696, 6.122, 12.113], [6.817, 6.023, 8.134], [0.841, 7.068, 13.969], [8.882, 6.117, 14.548], [6.727, 9.458, 15.693], [6.245, 0.138, 9.463], [9.848, 2.943, 7.932], [9.446, 10.3, 8.17], [9.017, 0.386, 14.677], [4.066, 5.213, 5.754], [2.517, 3.121, 11.263], [5.896, 3.523, 7.786], [5.955, 1.586, 5.861], [10.474, 4.151, 5.643], [6.244, 3.152, 6.24], [1.408, 8.662, 7.993], [2.59, 8.597, 5.753], [10.284, 9.016, 6.031], [8.441, 7.936, 7.53], [5.588, 3.802, 11.592], [9.818, 0.2, 10.774], [6.064, 0.06, 6.474], [7.864, 3.404, 6.054], [1.165, 8.214, 6.46], [2.559, 4.74, 5.306], [1.379, 4.453, 7.809], [7.495, 1.242, 9.474], [1.933, 9.34, 10.433], [1.242, 4.994, 6.258], [0.971, 6.608, 6.289], [2.69, 6.82, 9.544], [6.998, 3.129, 14.296], [8.708, 0.075, 9.636], [3.195, 9.918, 12.569], [6.584, 4.034, 10.256], [9.262, 3.897, 6.718], [3.867, 6.323, 8.547], [4.181, 3.054, 11.124], [5.434, 0.229, 7.974], [4.122, 8.143, 6.159], [0.368, 7.277, 10.068], [6.134, 4.733, 8.847], [9.126, 5.378, 7.36], [7.634, 10.082, 6.317], [3.843, 5.244, 7.353], [5.363, 5.947, 16.007], [5.48, 7.653, 21.877], [5.479, 10.376, 21.684], [3.591, 2.151, 18.056], [8.98, 7.652, 21.876], [7.232, 5.166, 23.638], [8.553, 4.846, 16.038], [7.686, 4.034, 19.329], [8.982, 10.376, 21.684], [0.229, 2.726, 23.688], [8.98, 3.874, 23.265], [9.134, 5.616, 19.346], [9.025, 2.524, 18.999], [3.729, 5.167, 23.639], [8.978, 2.402, 21.876], [6.787, 7.633, 18.343], [3.729, 7.975, 23.691], [7.23, 2.725, 23.694], [8.966, 9.899, 19.452], [0.343, 6.442, 20.046], [9.742, 5.84, 17.418], [8.981, 9.123, 23.267], [0.23, 7.975, 23.69], [0.231, 10.417, 23.641], [0.324, 9.192, 18.896], [1.961, 5.095, 19.564], [2.022, 8.396, 16.318], [7.224, 6.194, 16.942], [6.983, 6.36, 19.878], [8.778, 7.931, 18.595], [9.038, 3.1, 17.081], [0.229, 5.167, 23.639], [1.981, 3.873, 23.265], [3.616, 9.203, 17.238], [3.795, 5.836, 20.043], [4.918, 0.36, 17.717], [7.23, 10.416, 23.641], [3.663, 0.966, 20.057], [5.378, 2.605, 19.029], [8.982, 5.126, 21.681], [2.649, 3.308, 19.281], [1.981, 10.375, 21.684], [5.481, 5.127, 21.682], [5.481, 2.402, 21.878], [7.499, 1.274, 20.078], [5.481, 3.873, 23.265], [7.23, 6.538, 22.165], [5.003, 4.944, 17.735], [10.48, 1.056, 19.967], [1.955, 5.6, 17.596], [1.981, 2.401, 21.876], [3.077, 8.894, 19.108], [3.73, 2.726, 23.691], [3.73, 1.286, 22.167], [5.584, 4.578, 19.532], [7.231, 7.974, 23.692], [1.979, 5.126, 21.682], [1.98, 9.122, 23.266], [8.701, 0.602, 17.904], [5.026, 7.713, 17.271], [0.229, 6.537, 22.164], [5.481, 9.123, 23.267], [0.229, 1.287, 22.166], [1.98, 7.653, 21.874], [3.73, 10.417, 23.642], [2.286, 0.603, 17.71], [3.424, 5.428, 15.358], [1.834, 10.351, 19.549], [2.788, 3.151, 16.523], [7.229, 1.287, 22.167], [3.73, 6.538, 22.164], [5.644, 0.56, 19.574], [0.214, 7.769, 17.347], [5.729, 7.348, 14.536], [4.739, 8.113, 11.165], [1.058, 4.543, 15.243], [9.174, 8.425, 13.348], [6.469, 1.887, 15.158], [0.438, 2.013, 15.396], [2.404, 8.662, 14.221], [1.211, 0.119, 11.771], [4.115, 9.394, 15.149], [6.824, 9.396, 19.312], [8.598, 3.37, 14.461], [10.366, 3.971, 19.43], [7.611, 0.631, 16.086], [2.08, 5.496, 13.739], [7.02, 7.291, 12.076], [3.138, 7.084, 13.15], [3.776, 6.399, 11.477], [0.763, 9.938, 13.776]]}, "structure_after_r2SCAN": {"cell_angstrom": [10.5, 10.5, 29.0], "elements": "O Si Si O O O Si O O O O Si O Si Si O Si Si O O O Si Si O O O O O O O O O Si O O O Si Si O O O Si O O O O Si O Si O Si O O O O Si O O Si Si O O Si Si O O Si O Si O O O Hf O O Hf O O Hf O O O Hf Hf Hf O O Hf O O Hf O O Hf O O O Hf O O O O O O Hf Hf O O O O O O O O O O O Hf Hf O O O O O O Hf Hf O O Hf O O Hf Hf Hf O O O O Hf O Hf Hf Hf Sc O O O O O Ba Sc Sc O O O O Sc Sc Ba O Sc O", "tags": "1101111001111010111110111011011110010100000000110000011001111100100100001221221122211221221112221111111221112112122212211121221222112222211112211111111111111111111", "positions_angstrom": [[1.69, 2.784, 9.734], [1.6, 8.124, 9.489], [0.545, 3.571, 8.907], [1.849, 1.97, 12.146], [10.375, 4.571, 9.992], [6.357, 4.349, 14.928], [4.564, 9.548, 11.822], [4.433, 6.752, 5.32], [5.133, 9.379, 5.816], [7.397, 9.419, 9.735], [4.848, 5.57, 9.545], [9.993, 6.025, 10.519], [5.726, 9.464, 13.026], [8.955, 9.348, 6.956], [5.52, 8.828, 14.556], [5.259, 4.156, 5.376], [9.708, 6.865, 13.53], [9.676, 9.449, 14.306], [9.74, 8.682, 15.708], [5.131, 0.09, 10.649], [5.188, 5.179, 12.141], [8.358, 6.497, 8.21], [2.152, 4.555, 16.108], [6.321, 2.865, 12.611], [2.283, 4.626, 11.722], [4.256, 7.725, 7.757], [8.579, 6.422, 9.81], [9.765, 6.019, 12.099], [6.817, 6.023, 8.134], [0.707, 7.023, 14.025], [8.676, 6.071, 14.403], [6.635, 9.264, 15.629], [6.233, 0.123, 9.461], [9.848, 2.943, 7.932], [9.446, 10.3, 8.17], [8.854, 0.307, 14.464], [4.066, 5.213, 5.754], [2.5, 3.078, 11.184], [5.896, 3.523, 7.786], [5.955, 1.586, 5.861], [10.474, 4.151, 5.643], [6.244, 3.152, 6.24], [1.408, 8.662, 7.993], [2.59, 8.597, 5.753], [10.284, 9.016, 6.031], [8.441, 7.936, 7.53], [5.536, 3.731, 11.515], [9.802, 0.18, 10.764], [6.064, 0.06, 6.474], [7.864, 3.404, 6.054], [1.165, 8.214, 6.46], [2.559, 4.74, 5.306], [1.379, 4.453, 7.809], [7.478, 1.231, 9.474], [1.95, 9.34, 10.39], [1.242, 4.994, 6.258], [0.971, 6.608, 6.289], [2.665, 6.796, 9.513], [6.888, 2.976, 14.147], [8.692, 0.067, 9.63], [3.151, 9.896, 12.527], [6.588, 4.025, 10.236], [9.262, 3.897, 6.718], [3.867, 6.323, 8.547], [4.145, 3.008, 10.977], [5.434, 0.229, 7.974], [4.122, 8.143, 6.159], [0.355, 7.285, 10.067], [6.134, 4.733, 8.847], [9.126, 5.378, 7.36], [7.634, 10.082, 6.317], [3.843, 5.244, 7.353], [5.209, 5.781, 15.817], [5.309, 7.465, 21.64], [5.308, 10.188, 21.447], [3.441, 2.006, 17.812], [8.809, 7.464, 21.639], [7.061, 4.978, 23.402], [8.402, 4.714, 15.852], [7.516, 3.882, 19.086], [8.811, 10.188, 21.448], [0.058, 2.537, 23.452], [8.809, 3.685, 23.029], [8.962, 5.467, 19.122], [8.854, 2.37, 18.78], [3.558, 4.979, 23.402], [8.807, 2.214, 21.639], [6.659, 7.516, 18.112], [3.558, 7.787, 23.454], [7.058, 2.537, 23.457], [8.819, 9.746, 19.247], [0.18, 6.273, 19.807], [9.603, 5.694, 17.194], [8.81, 8.934, 23.03], [0.06, 7.786, 23.453], [0.06, 10.229, 23.404], [0.18, 9.04, 18.687], [1.783, 4.9, 19.334], [1.889, 8.284, 16.175], [7.062, 6.016, 16.766], [6.821, 6.221, 19.638], [8.644, 7.774, 18.373], [8.872, 2.942, 16.859], [0.058, 4.979, 23.402], [1.81, 3.684, 23.028], [3.493, 9.04, 17.097], [3.625, 5.624, 19.803], [4.789, 0.209, 17.504], [7.059, 10.227, 23.404], [3.496, 0.827, 19.824], [5.198, 2.464, 18.826], [8.811, 4.938, 21.444], [2.388, 3.097, 18.997], [1.81, 10.187, 21.447], [5.31, 4.939, 21.446], [5.31, 2.214, 21.641], [7.34, 1.126, 19.841], [5.31, 3.685, 23.029], [7.058, 6.35, 21.928], [4.805, 4.74, 17.489], [10.315, 0.893, 19.75], [1.803, 5.46, 17.384], [1.81, 2.213, 21.639], [2.944, 8.756, 18.958], [3.559, 2.538, 23.455], [3.559, 1.098, 21.93], [5.433, 4.433, 19.292], [7.06, 7.786, 23.456], [1.808, 4.938, 21.446], [1.809, 8.934, 23.03], [8.586, 0.45, 17.701], [4.871, 7.521, 17.087], [0.058, 6.349, 21.928], [5.31, 8.935, 23.03], [0.058, 1.098, 21.929], [1.809, 7.465, 21.637], [3.559, 10.228, 23.405], [2.165, 0.43, 17.477], [3.262, 5.319, 15.143], [1.678, 10.216, 19.324], [2.647, 3.019, 16.271], [7.058, 1.099, 21.93], [3.558, 6.35, 21.928], [5.48, 0.418, 19.358], [0.071, 7.63, 17.157], [5.609, 7.217, 14.361], [4.681, 8.07, 11.124], [0.899, 4.435, 15.042], [9.102, 8.359, 13.18], [6.356, 1.743, 15.014], [0.306, 1.932, 15.144], [2.282, 8.589, 14.138], [1.21, 0.102, 11.721], [4.023, 9.258, 15.031], [6.683, 9.263, 19.085], [8.482, 3.269, 14.26], [10.188, 3.816, 19.196], [7.498, 0.486, 15.936], [1.88, 5.439, 13.576], [6.968, 7.203, 12.006], [2.947, 7.031, 13.02], [3.742, 6.33, 11.44], [0.662, 9.894, 13.664]]}, "run_times": ["melt and quench of 2 cells with the learned potential PET-MAD, 64 runs (163 atoms): 2,089 to 5,390 s each on 4 vCPUs (AMD EPYC, Intel Xeon).", "r²SCAN relaxation, 128 runs (163 atoms): 116 to 1,160 s each on 16 vCPUs (AMD EPYC, Intel Xeon).", "HSE06 single point, 4 runs (163 atoms): 442 to 1,558 s each on 16 vCPUs (AMD EPYC, Intel Xeon)."]}